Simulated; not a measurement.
{"formula": "Ba2RhPtGe", "space_group": "P4/nmm", "property": "electric field gradients and quadrupole couplings", "method": {"name": "r²SCAN", "program": "dft", "known_error": "These runs use's own PAW data, which differ from the ground state's."}, "notes": ["The gradients are for atoms at rest. Vzz is the tensor's principal value of largest size. A coupling is the size of eQVzz/h, for the isotope's tabulated quadrupole moment Q (Stone, IAEA, INDC(NDS)-0833, 2021). A site's number counts its element's sites in the structure's order.", "Spin–orbit coupling is left out, which can move the gradients at and beside Pt. In our tests it moved some heavy elements' by next to nothing, and Bi's in Bi₂Se₃ by over half.", "We haven't compared a gradient at Pt with measurement, so the known error doesn't cover it."], "caution": "Some of these results are doubtful; see the notes after them.", "structure": {"origin_choice": 2, "cell": {"a": 4.353, "c": 15.237}, "sites": [["Ba", "2c", 0.25, 0.25, 0.1787], ["Ba", "2c", 0.25, 0.25, 0.5961], ["Rh", "2a", 0.75, 0.25, 0], ["Pt", "2c", 0.25, 0.25, 0.3825], ["Ge", "2c", 0.25, 0.25, 0.9201]], "relaxed_in": "r²SCAN", "starting_structure": "a calculated one from the Alexandria database"}, "values": {"sites": {"Ba1": {"Vzz_1e21_V_per_m2": -9.43, "asymmetry": 0.0, "isotope": "137Ba", "quadrupole_coupling_size_MHz": 53.8, "highest_NQR_line_MHz": 26.9}, "Ba2": {"Vzz_1e21_V_per_m2": 8.2, "asymmetry": 0.0, "isotope": "137Ba", "quadrupole_coupling_size_MHz": 46.8, "highest_NQR_line_MHz": 23.4}, "Rh": {"Vzz_1e21_V_per_m2": -1.68, "asymmetry": 0.0}, "Pt": {"Vzz_1e21_V_per_m2": 7.15, "asymmetry": 0.0, "Vzz_axis": "along c (towards a neighbouring Ba)"}, "Ge": {"Vzz_1e21_V_per_m2": -1.2, "asymmetry": 0.0, "isotope": "73Ge", "quadrupole_coupling_size_MHz": 5.7, "highest_NQR_line_MHz": 0.951}}}, "ground_state": {"method": "r²SCAN", "program": "dft", "energy_above_hull_meV_per_atom": 30, "magnetic_order": "none"}, "notes_on_the_results": {"notes": ["By Löwdin's projections in the DFT code, Pt's d orbitals hold 9.24 electrons, and dxy + dx²−y² − (dxz + dyz)/2 − dz² is +0.01, with z along the axis of Vzz. These counts move charge from anions to cations, so they compare only between sites with like neighbours, and to about 0.03 electron. A positive imbalance makes Vzz more positive, but uneven p orbitals, which aren't counted, often outweigh it.", "The gradient at Pt is what is left of large parts that cancel.", "At Ba1, Ba2, Rh and Ge, a coarser mesh of k-points may change the gradient by up to a quarter, or by 0.04 × 10²¹ V/m² where it is small."]}, "run_times": {"this_property": ["r²SCAN single point with electric field gradients (10 atoms, 1,352 k-points): 65 s on 4 vCPUs (Intel Xeon).", "r²SCAN single point with electric field gradients on a coarser k-mesh as a check (10 atoms, 726 k-points): 73 s on 4 vCPUs (Intel Xeon).", "r²SCAN single point (10 atoms, 324 k-points): 31 s on 4 vCPUs (AMD EPYC).", "Together these used 11 vCPU-minutes."]}}